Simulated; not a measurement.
{"formula": "La2CoNiC", "space_group": "P4/mmm", "property": "magnetocrystalline anisotropy and orbital moments", "method": {"name": "r²SCAN with spin–orbit coupling, in the projected form, by second variation, summed by tetrahedra", "program": "dft", "known_error": "On 20 ferromagnetic metals in our tests, given their measured structures and orders, it had the measured easy direction for 16 and the anisotropy constant within a factor of two for 10, but another order can reverse its sign. r²SCAN has no unique form for spins that can tilt. On 60 random magnets with small cells, in the DFT code but with smearing, older PAW data and coarser k-meshes, the spin–orbit part in its multicollinear form, which we trust less, differed from the projected form's by a median of 21%, and had the other sign for 6. In the projected form, second variation came within 10% of self-consistent runs for 56 of the 58 of those that had both."}, "notes": ["The anisotropy is for 0 K, and includes the dipolar energy. We haven't tested the orbital moments against measurements.", "The remaining notes are on the crystal's structure and ground state.", "r²SCAN puts the magnetic metals Cr, Fe and Co too low in energy beside many of their compounds, so one that has been made can seem unstable, most of all where that element is among its competing phases.", "r²SCAN can give a metal moments that are too large, or that the real one lacks, and can choose the wrong order."], "values": {"anisotropy_constant_MJ_per_m3": 0.095, "anisotropy_energy_meV_per_magnetic_atom": 0.059, "easy_axis": "c", "direction_is_clear_of_the_k_point_error": true, "orbital_moments_μB": {"spins along c": {"Co": 0.06, "Ni": 0.026}, "spins along a": {"Co": 0.052, "Ni": 0.021}}}, "structure": {"cell": {"a": 5.271, "c": 3.6}, "sites": [["La", "2e", 0, 0.5, 0.5], ["Co", "1a", 0, 0, 0], ["Ni", "1c", 0.5, 0.5, 0], ["C", "1b", 0, 0, 0.5]], "relaxed_in": "r²SCAN", "starting_structure": "a calculated one from the Alexandria database"}, "ground_state": {"method": "r²SCAN", "program": "dft", "energy_above_hull_meV_per_atom": 98, "magnetic_order": "antiferromagnetic"}, "notes_on_the_results": {"notes": ["In the calculated order, spins are opposed in all of the Co–Co pairs at 3.60 Å. The real crystal's pattern can be another.", "Spin–orbit coupling is added to the collinear state by second variation. In r²SCAN the spin moments within atomic spheres are Co ±1.08, Ni ±0.22 μB.", "The easy axis is c. Spins at right angles to it, along a, cost 0.059 meV per magnetic atom more, so K = 0.095 MJ/m³, to within about 0.020 from the k-points and how they are summed.", "In meV per magnetic atom, the energy along a less that along c is made of +0.0380 from spin–orbit coupling in second variation with smearing, +0.0250 from removing the smearing and −0.0037 from the dipolar fields between the atoms (without a sample's shape). Half the change in each element's spin–orbit energy is La +0.0378, Co +0.0240, Ni −0.0240, C −0.0032. That splits what two elements cause together equally between them, and would add up to the first part if second order were exact. The shares leave out what removing the smearing adds, so they are at best a rough guide to which element causes the anisotropy.", "Orbital moments are means over a site's atoms, projected on orthogonalised (Löwdin) atomic orbitals, in second variation, and positive where parallel to the atom's spin.", "The dipolar part is summed over the spin density of the run without spin–orbit coupling. It leaves out each atom's field on itself, taking an atom to be all the points that lie nearest to it. With touching spheres as the atoms, it would be −0.005 meV per magnetic atom, in place of −0.004.", "In its projected form, r²SCAN sees the spin density only along the direction that is being tested, so a tilt of the spins away from that direction has no exchange field.", "The finest k-mesh has 1,728 points. The directions' energies are summed on it by tetrahedra, which have no smearing but converge more slowly with the k-mesh. The density, the spin and orbital moments and the elements' shares have a Gaussian smearing of 0.1 eV. The PAW data and the cutoff, of 561 eV, are the defaults of the DFT code."]}, "run_times": {"this_property": ["r²SCAN single point (10 atoms, 216 k-points, spin-polarised): 21 s on 4 vCPUs (Intel Xeon).", "NumPy and SciPy, dipolar sum over the spin density: 4 s on 4 vCPUs (Intel Xeon).", "r²SCAN single point with force-theorem magnetic anisotropy, continued from the converged state (10 atoms, 216 k-points, 1,728-point k-mesh for the non-self-consistent bands, spin-polarised): 4.5 min on 4 vCPUs (Intel Xeon).", "Together these used 20 vCPU-minutes."]}}